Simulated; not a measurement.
{"formula": "Cs2PbCl2F2", "space_group": "I4/mmm", "property": "electric field gradients and quadrupole couplings", "method": {"name": "r²SCAN+rVV10", "program": "dft", "known_error": "In our tests on 74 crystals, 83 quadrupole couplings of various elements lay typically 10% from the measured ones, and within 25% four times in five, though small ones can be far off."}, "notes": ["The gradients are for atoms at rest. Vzz is the tensor's principal value of largest size. A coupling is the size of eQVzz/h, for the isotope's tabulated quadrupole moment Q (Stone, IAEA, INDC(NDS)-0833, 2021).", "Spin–orbit coupling is left out, which can move the gradients at and beside Pb. In our tests it moved some heavy elements' by next to nothing, and Bi's in Bi₂Se₃ by over half.", "We haven't compared a gradient at Pb with measurement, so the known error doesn't cover it.", "The remaining notes are on the crystal's structure and ground state.", "Without spin–orbit coupling, the gap in r²SCAN+rVV10 of a halide of Tl or Pb is typically about 10% too narrow.", "With spin–orbit coupling a gap in r²SCAN+rVV10 is usually too narrow, so it needn't be nearer the real one than the gap without."], "values": {"sites": {"Cs": {"Vzz_1e21_V_per_m2": 1.31, "asymmetry": 0.0, "isotope": "133Cs", "quadrupole_coupling_size_MHz": 0.108, "highest_NQR_line_MHz": 0.023}, "Pb": {"Vzz_1e21_V_per_m2": -7.26, "asymmetry": 0.0}, "Cl": {"Vzz_1e21_V_per_m2": 3.85, "asymmetry": 0.0, "Vzz_axis": "along c (towards a neighbouring Pb)", "isotope": "35Cl", "quadrupole_coupling_size_MHz": 7.61, "highest_NQR_line_MHz": 3.81}, "F": {"Vzz_1e21_V_per_m2": 4.75, "asymmetry": 0.13}}}, "structure": {"cell": {"a": 4.868, "c": 17.085}, "sites": [["Cs", "4e", 0, 0, 0.3695], ["Pb", "2a", 0, 0, 0], ["Cl", "4e", 0, 0, 0.1689], ["F", "4c", 0, 0.5, 0]], "relaxed_in": "r²SCAN+rVV10", "starting_structure": "a calculated one, made by putting other elements into a structure from the Materials Project or the Crystallography Open Database and relaxing it with the learned potential PET-OMat"}, "ground_state": {"method": "r²SCAN+rVV10", "program": "dft", "energy_above_hull_meV_per_atom": 29, "magnetic_order": "none"}, "notes_on_the_results": {"notes": ["By Löwdin's projections, Cl's p orbital along the axis of Vzz holds 1.76 electrons, and the two across it 1.84 each on average. These counts move charge from anions to cations, so they compare only between sites with like neighbours, and to about 0.03 electron. In our tests an imbalance of under 0.2 electron followed the gradient poorly."]}, "run_times": {"this_property": ["r²SCAN+rVV10 single point with electric field gradients (7 atoms, 243 k-points): 24 s on 4 vCPUs (Intel Xeon).", "r²SCAN+rVV10 single point (7 atoms, 243 k-points): 23 s on 4 vCPUs (Intel Xeon).", "Together these used 3.1 vCPU-minutes."]}}